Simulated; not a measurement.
{"formula": "Sc4RhPt2", "space_group": "R-3m", "property": "electric field gradients and quadrupole couplings", "method": {"name": "r²SCAN", "program": "dft", "known_error": "These runs use's own PAW data, which differ from the ground state's."}, "notes": ["The gradients are for atoms at rest. Vzz is the tensor's principal value of largest size. A coupling is the size of eQVzz/h, for the isotope's tabulated quadrupole moment Q (Stone, IAEA, INDC(NDS)-0833, 2021). A site's number counts its element's sites in the structure's order.", "Spin–orbit coupling is left out, which can move the gradients at and beside Pt. In our tests it moved some heavy elements' by next to nothing, and Bi's in Bi₂Se₃ by over half.", "We haven't compared a gradient at Pt with measurement, so the known error doesn't cover it."], "caution": "Some of these results are doubtful; see the notes after them.", "structure": {"cell": {"a": 4.563, "c": 22.341}, "sites": [["Sc", "6c", 0, 0, 0.1261], ["Sc", "6c", 0, 0, 0.3766], ["Rh", "3a", 0, 0, 0], ["Pt", "6c", 0, 0, 0.2508]], "relaxed_in": "r²SCAN", "starting_structure": "a calculated one from the Alexandria database"}, "values": {"sites": {"Sc1": {"Vzz_1e21_V_per_m2": -3.3, "asymmetry": 0.0, "isotope": "45Sc", "quadrupole_coupling_size_MHz": 17.5, "highest_NQR_line_MHz": 3.76}, "Sc2": {"Vzz_1e21_V_per_m2": 3.13, "asymmetry": 0.0, "isotope": "45Sc", "quadrupole_coupling_size_MHz": 16.6, "highest_NQR_line_MHz": 3.56}, "Rh": {"Vzz_1e21_V_per_m2": null}, "Pt": {"Vzz_1e21_V_per_m2": -2.29, "asymmetry": 0.0, "Vzz_axis": "along c (towards a neighbouring Sc)"}}}, "ground_state": {"method": "r²SCAN", "program": "dft", "energy_above_hull_meV_per_atom": 0, "magnetic_order": "none"}, "notes_on_the_results": {"notes": ["In 10²¹ V/m², Vzz comes out as −0.13 (asymmetry 0.00) at Rh. That isn't given as a value, since it changes much with the k-points.", "By Löwdin's projections in the DFT code, Pt's d orbitals hold 8.98 electrons, and dxy + dx²−y² − (dxz + dyz)/2 − dz² is +0.01, with z along the axis of Vzz. These counts move charge from anions to cations, so they compare only between sites with like neighbours, and to about 0.03 electron. A positive imbalance makes Vzz more positive, but uneven p orbitals, which aren't counted, often outweigh it.", "The gradient at Pt is what is left of large parts that cancel.", "At Sc1 and Sc2, a coarser mesh of k-points may change the gradient by up to a quarter, or by 0.04 × 10²¹ V/m² where it is small."]}, "run_times": {"this_property": ["r²SCAN single point with electric field gradients (7 atoms, 2,916 k-points): 1.9 min on 4 vCPUs (Intel Xeon).", "r²SCAN single point with electric field gradients on a coarser k-mesh as a check (7 atoms, 1,372 k-points): 45 s on 4 vCPUs (Intel Xeon).", "r²SCAN single point (7 atoms, 864 k-points): 20 s on 4 vCPUs (AMD EPYC).", "Together these used 12 vCPU-minutes."]}}